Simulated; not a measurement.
{"formula": "KReH2Cl8", "space_group": "P-1", "property": "altermagnetism and spin splitting", "method": {"name": "r²SCAN+rVV10", "program": "dft", "known_error": "Its classing of a given order agreed with a second analysis for all 137 antiferromagnets in our tests, so it is as sure as the calculated order and structure."}, "notes": ["These values belong to the calculated collinear order, which may well not be the real one, and another order would have others.", "The values leave out spin–orbit coupling.", "The remaining notes are on the crystal's structure and ground state.", "Without a U, the gap in r²SCAN+rVV10 of a compound with moments on an open d shell can be several times too narrow.", "The magnetic orders were compared without spin–orbit coupling, which is strong on Re, and can change which is lowest.", "r²SCAN+rVV10 can choose the wrong magnetic order, or give one to a crystal that really has none."], "caution": "The crystal's structure or ground state is in some doubt; see the notes after the results.", "structure": {"cell": {"a": 5.95, "b": 6.304, "c": 7.741, "alpha": 72.89, "beta": 80.59, "gamma": 82.08}, "sites": [["K", "1a", 0, 0, 0], ["Re", "1g", 0, 0.5, 0.5], ["H", "2i", 0.3861, 0.1699, 0.2823], ["Cl", "2i", 0.3221, 0.6581, 0.3385], ["Cl", "2i", 0.2057, 0.1444, 0.5566], ["Cl", "2i", 0.0999, 0.5384, 0.7643], ["Cl", "2i", 0.4508, 0.2125, 0.1069]], "relaxed_in": "r²SCAN+rVV10", "starting_structure": "a calculated one from the Alexandria database"}, "values": {"is_altermagnet": false, "largest_spin_moment_within_a_sphere_μB": 1.18}, "ground_state": {"method": "r²SCAN+rVV10", "program": "dft", "energy_above_hull_meV_per_atom": 10, "magnetic_order": "antiferromagnetic", "kind_of_order_is_decided_in_this_method": false}, "notes_on_the_results": {"notes": ["In the calculated order, spins are parallel out to 5.95 Å, and opposed in all of the Re–Re pairs at 6.30 Å and in none at 7.74 Å. The real crystal's pattern can be another.", "It isn't an altermagnet, since a translation takes one spin's atoms to the other's, which makes the two spins' bands the same at every k-point. None of the orders that were searched is one.", "The remaining notes are on the crystal's structure and ground state.", "The crystal's relaxation moved far from the starting structure.", "The crystal's strongest bonds, judged by their lengths, formed chains before its relaxation, and now form a three-dimensional network.", "The magnetic order is undecided, since the lowest states are too close to rank with confidence.", "The gap depends on the order: in r²SCAN+rVV10 and on the same k-points, another state, with a net moment of 2.0 μB per formula unit, has a gap that is 0.13 eV narrower."]}}